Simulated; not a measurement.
{"formula": "VN", "space_group": "Fm-3m", "property": "relaxed structure and ground state", "method": {"name": "r²SCAN+D4", "program": "dft", "in_general": "The crystal is relaxed with density functional theory in a plane-wave PAW code, using r²SCAN+D4, with spin. That is r²SCAN, a meta-GGA functional, with the D4 correction for dispersion forces. DFT starts from a learned potential's guess (PET-MAD or PET-OMat) where that lies near the starting structure, and from the starting structure too where the guess goes far. A few collinear magnetic orders are tried wherever a moment survives, and the relaxation keeps the starting symmetry unless such an order lowers it. All this is at 0 K, for perfectly ordered crystals, without zero-point energy, spin–orbit coupling or a Hubbard U. D4 adds an attraction between pairs of atoms, whose strength goes by their elements, their numbers of neighbours and their estimated charges, and a term for triples. For many elements the pairs' strength can change abruptly with the number of neighbours, which put steps of up to 40 meV per atom in the energies of their measured crystals as we scaled the cells. Such steps turned up with Be, Na, Mg, K, Ca, Cr, Mn, Fe, Co, Ni, Rb, Sr, Tc, Ru, Pd, In, Sn, Cs, Ba, Eu, Re, Os, Tl and Pb, though seldom with some of them. Smaller ones, of up to about 7 meV per atom, also turned up with some of the other elements, most often Mo and W.", "caveats": ["In our tests, without D4, r²SCAN made most magnetic metals' net moments too large, a few by over half. A weak moment can be several times too large, and even a large one may not be real."]}, "notes": ["In our tests, without D4, r²SCAN made most magnetic metals' net moments too large, a few by over half. A weak moment can be several times too large, and even a large one may not be real."], "caution": "Some of these results are doubtful; see the notes after them.", "values": {"volume_Å3_per_atom": 8.83, "density_g_per_cm3": 6.11, "formation_energy_eV_per_atom": -1.304, "band_gap_eV": 0.0, "magnetic_order": "antiferromagnetic", "net_spin_moment_μB_per_formula_unit": 0.0, "largest_atomic_spin_moment_μB": 1.03}, "structure": {"cell": {"a": 4.133}, "sites": [["V", "4a", 0, 0, 0], ["N", "4b", 0.5, 0.5, 0.5]], "relaxed_in": "r²SCAN+D4", "starting_structure": "a measured one from the Crystallography Open Database", "before_relaxation": {"space_group": "Fm-3m", "cell": {"a": 4.133}, "sites": [["V", "4a", 0, 0, 0], ["N", "4b", 0.5, 0.5, 0.5]]}}, "measured": ["Measured at an unlisted temperature: a = 4.133 Å (Sharygin et al., Minerals, 2020; COD 1557477). The relaxed volume is the same."], "notes_on_the_results": {"notes": ["Relaxed VN: space group Fm-3m, 2 atoms in the primitive cell, 8.83 Å³ per atom, 6.11 g/cm³", "Neighbours: V has 6 N at 2.07 Å and 12 V at 2.92 Å [VN₆ octahedron]. N has 6 V at 2.07 Å.", "Formation energy: −1.304 eV per atom, from bcc V (space group Im-3m) and N₂ molecules.", "Magnetism: antiferromagnetic, with no net moment. Spins are opposed in 2/3 of the V–V pairs at 2.92 Å and in none at 4.13 Å. The spins form alternating (100) layers, 2.1 Å apart. The pairs that N bridges at over 140° are V–N–V at 4.13 Å (180°), all parallel. The moments within atomic spheres, whose radii are about 0.4 of each atom's shortest bond and so grow with it, are V ±1.03 μB.", "This is the lowest state found from seven collinear starts. On the structure relaxed from parallel spins, rougher runs with fewer k-points give the states these energies in meV per V, by the share of V–V pairs that are opposed: half at 2.89 Å and all at 4.09 Å, −106; this order (2/3 at 2.89 Å and none at 4.09 Å), −106; 7/12 at 2.89 Å and half at 4.09 Å, −101; 2/3 at 2.89 Å and 1/3 at 4.09 Å, −93; parallel (0.3 μB on V), 0. With each relaxed and with the full k-points, this state lies 130 meV per V below parallel spins. The order that is lowest in the list has no final run to set against this one, so the pattern of the opposed spins is in doubt. The list leaves out the state without moments, which lies at −1.5.", "This order strains the crystal by up to 1.9%, which is averaged out in the structure above. Before that averaging, V has 6 N (4 at 2.05 and 2 at 2.11 Å).", "Band gap (r²SCAN+D4): none, so it is a metal. The density of states at the Fermi level, averaged over about 0.1 eV, is 0.79 per eV per atom."], "on_the_method": {"caveats": ["The order that is lowest in the list has no final run to set against this one, so the pattern of the opposed spins is in doubt."]}}, "run_times": {"this_calculation": ["r²SCAN+D4 single point, 11 runs: from 3 s (2 atoms, 15×15×15 k-mesh, light settings) to 16 s (4 atoms, 1,728 k-points, spin-polarised, light settings) on 4 vCPUs (Intel Xeon), summing to 94 s.", "r²SCAN+D4 single point, 3 runs (8 atoms, spin-polarised): from 7 s (1,024 k-points, light settings) to 43 s (3,456 k-points) on 16 vCPUs (Intel Xeon), summing to 64 s.", "r²SCAN+D4 relaxation, 5 runs (spin-polarised): from 19 s (4 atoms, 1,134 k-points, 6 steps) to 47 s (2 atoms, 23×23×23 k-mesh, 4 steps) on 4 vCPUs (Intel Xeon), summing to 2.8 min.", "r²SCAN+D4 relaxation, 6 runs (spin-polarised): from 14 s (8 atoms, 600 k-points, 6 steps) to 2.9 min (8 atoms, 3,456 k-points, 8 steps) on 16 vCPUs, summing to 6.0 min.", "r²SCAN+D4 relaxation, with its SCF unconverged (2 atoms, 17×17×17 k-mesh, spin-polarised, 1 step): 24 s on 4 vCPUs (Intel Xeon).", "r²SCAN+D4 single point with band energies (4 atoms, 6,912 k-points, bands at 499 k-points, spin-polarised): 11 s on 16 vCPUs (Intel Xeon).", "Together these used 2.2 vCPU-hours."]}}